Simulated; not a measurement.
{"formula": "Sc2Te3", "space_group": "P-1", "property": "band gap", "method": {"name": "HSE06, without phonons or spin–orbit coupling, but for the values that name the coupling", "program": "dft", "known_error": "In our tests on 27 semiconductors to which it gave under 1 eV, HSE06 missed the measured gap by 0.2 eV on average."}, "notes": ["The change that spin–orbit coupling makes to the gap is from HSE06 made self-consistent with it.", "HSE06's band edges weren't searched for again with the coupling, so its gap with that may really be narrower.", "The gap with the coupling is the one to compare with measurement.", "In our tests on 16 gaps under 4 eV, HSE06 with the coupling was 0.2 eV narrower than measured on average, and it can be 1 eV narrower in an ionic crystal.", "Coordinates of k are in the reciprocal axes of the conventional cell."], "caution": "The crystal's structure or ground state is in some doubt; see the notes after the results.", "structure": {"cell": {"a": 7.132, "b": 7.134, "c": 13.719, "alpha": 94.88, "beta": 95.01, "gamma": 120.01}, "sites": [["Sc", "1a", 0, 0, 0], ["Sc", "1h", 0.5, 0.5, 0.5], ["Sc", "2i", 0.0821, 0.7492, 0.2458], ["Sc", "2i", 0.1693, 0.8359, 0.508], ["Sc", "2i", 0.3284, 0.6641, 0], ["Te", "2i", 0.042, 0.3739, 0.1272], ["Te", "2i", 0.1299, 0.1224, 0.3744], ["Te", "2i", 0.206, 0.5338, 0.6255], ["Te", "2i", 0.2926, 0.2917, 0.8751], ["Te", "2i", 0.3761, 0.0423, 0.1249], ["Te", "2i", 0.4507, 0.7869, 0.3745]], "relaxed_in": "r²SCAN+rVV10", "starting_structure": "a calculated one from the Materials Project"}, "values": {"band_gap_eV": 0.76, "gap_type": "indirect", "valence_top_at": "Γ", "conduction_bottom_at": "zone-boundary point k = (0.5, 0, −0.5)", "least_direct_gap_eV": 1.32, "least_direct_gap_at": "Γ", "band_gap_with_spin_orbit_eV": 0.42, "least_direct_gap_with_spin_orbit_eV": 0.98}, "ground_state": {"method": "r²SCAN+rVV10", "program": "dft", "energy_above_hull_meV_per_atom": 0, "band_gap_eV": 0.38, "band_gap_with_spin_orbit_eV": 0.08, "magnetic_order": "none"}, "notes_on_the_results": {"notes": ["The remaining notes are on the crystal's structure and ground state.", "The ground state's band edges weren't searched for again with spin–orbit coupling, so its gap with that may be too wide."]}, "run_times": {"this_property": ["HSE06 single point with band energies (20 atoms, 24 k-points, bands at 5 k-points): 64 s on 32 vCPUs (AMD EPYC).", "HSE06 single point with band energies (20 atoms, 12 k-points, bands at 1 k-point): 38 s on 16 vCPUs (AMD EPYC).", "HSE06+SOC single point with band energies (20 atoms, 12 k-points, bands at 1 k-point): 11 min on 8 vCPUs (AMD EPYC).", "Together these used 2.2 vCPU-hours."]}}